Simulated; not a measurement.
{"formula": "NaTlRuF6", "space_group": "P312", "property": "magnetic ground state among collinear orders", "method": {"name": "r²SCAN", "program": "dft", "known_error": "On insulators without a U in our tests, it told rightly whether a magnet has a net moment or is an antiferromagnet in 124 of 135, missed measured ordered moments by 0.4 μB on average, and gave an order to 9 of 22 that really have none. Its competing phases and elements may have used any of our builds. Put on one zero, their energies agreed within 0.13 meV per atom in nine of ten, but about one magnetic run in fifty ended in another state."}, "notes": ["The moments are spins alone, and a site's is that within a sphere whose radius is about 0.4 of its atom's shortest bond. That holds only a third to three quarters of a 4d or 5d ion's spin.", "The values with spin–orbit coupling rest on a further run, with no atom moved and the spins started along c. All the others leave it out.", "The magnetic orders were compared without spin–orbit coupling, which is strong on Ru, and can change which is lowest."], "caution": "Some of these results are doubtful; see the notes after them.", "values": {"magnetic_order": "ferromagnetic", "kind_of_order_is_decided_in_this_method": false, "net_moment_μB_per_formula_unit": 2.0, "magnetisation_T": 0.14, "site_moments_μB": {"Ru": 1.19, "F": [0.07, 0.04]}, "with_spin_orbit": {"sizes_of_spin_moments_μB": {"Ru": 1.18}, "net_spin_moment_μB_per_formula_unit": 1.99}, "without_it_on_the_same_k_points": {"sizes_of_spin_moments_μB": {"Ru": 1.19}, "net_spin_moment_μB_per_formula_unit": 2.0}, "list_of_orders_from_another_structure_or_filling": [{"order": "spins opposed in 2/3 of the Ru–Ru pairs at 5.68 Å and half at 5.76 Å", "energy_meV_per_magnetic_atom": -131}, {"order": "spins opposed in 2/3 of the Ru–Ru pairs at 5.68 Å and all at 5.76 Å", "energy_meV_per_magnetic_atom": -130}, {"order": "spins opposed in 2/3 of the Ru–Ru pairs at 5.68 Å and none at 5.76 Å", "energy_meV_per_magnetic_atom": -130}, {"order": "parallel spins", "energy_meV_per_magnetic_atom": 0}]}, "structure": {"cell": {"a": 5.679, "c": 5.793}, "sites": [["Na", "1a", 0, 0, 0], ["Tl", "1d", "1/3", "2/3", 0.5], ["Ru", "1e", "2/3", "1/3", 0], ["F", "6l", 0.3818, 0.0603, 0.81]], "relaxed_in": "r²SCAN", "starting_structure": "a calculated one from the Alexandria database"}, "ground_state": {"method": "r²SCAN", "program": "dft", "energy_above_hull_meV_per_atom": 28}, "notes_on_the_results": {"notes": ["By their coarse meshes of k-points, the list's energies can be several meV off.", "The magnetic order is undecided, since the lowest states are too close to rank with confidence. One of them has opposed spins and no net moment, and the values are for another.", "No state is clearly lower than this one, of those found from eight collinear starts. The list's distances and energies, per Ru, are from rougher runs with fewer k-points, on the structure to which parallel spins first relaxed. With the two compared states relaxed and with the full k-points, the best other state lies 0.2 meV per Ru lower. That is so slight that parallel spins are shown by convention. The list leaves out further states, from +10.9 up. In the list, the state at 0 is a metal.", "Parallel spins gain 151 meV per Ru on leaving the crystal's symmetry, under which the electrons share a degenerate level's orbitals equally. That comes from filling some of those orbitals rather than others, together with the distortion, and mostly from the filling if the atoms hardly move.", "A distortion to a lower symmetry strains the crystal by up to 0.6% and shifts atoms by up to 0.04 Å, which is averaged out in the structure that is given. Before that averaging, Ru has 6 F (4 at 1.92 and 2 at 1.95 Å).", "The list is from before parallel spins gained 151 meV per Ru, so its differences hold much of that gain, and aren't couplings of the spins.", "Without a U, the gap in r²SCAN of a compound with moments on an open d shell can be several times too narrow."]}}